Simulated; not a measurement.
{"formula": "AgGa3As2Se2", "space_group": "P-4m2", "property": "lattice thermal conductivity", "of": {"temperature_K": 600}, "method": {"name": "the phonons' Boltzmann equation with three-phonon, four-phonon and isotope scattering, and wave-like tunnelling between branches, on forces from r²SCAN", "program": "The DFT code, phono3py 4.13 and FourPhonon 1.3, with our own scripts for the force constants", "known_error": "In our test of r²SCAN near 300 K on 7 crystals with such strongly damped phonons, it was typically a factor of 1.4 from the measured value, and mostly too low."}, "notes": ["The crystal is taken as perfectly ordered, and any mixing of its elements on one kind of site, as in a solid solution, would usually lower the conductivity, and greatly if their masses differ widely.", "The conductivity is a mean over directions, for the perfect lattice as it is at 0 K, whether or not that survives to this temperature.", "The force constants were fitted to the forces in 140 randomly displaced supercells, with Born charges found by perturbation theory with r²SCAN.", "The strongest bonds set the cubic forces' share, which says little of a loosely held atom.", "The carriers' medians are weighted by the heat that each mode carries, and that of the free path needn't be the product of the other two. These medians follow whichever modes still carry the heat, so more scattering can raise them.", "The carriers' speed along a direction is only its part that way, and the figures that name no direction are of the mean.", "Branches are counted from the lowest at each wavevector.", "The phonons' mesh has 1,445 wavevectors, and a listed mode's share of the heat is that of all its equivalent wavevectors together. The modes nearest Γ also stand for the longer waves that the mesh misses, so their shares, and those of the lowest frequencies, depend on the mesh. The four-phonon rates are sampled at random, so the lifetime and share of a mode that is scattered mostly that way can be far off.", "Tunnelling between branches is in the conductivity, and is left out of the shares of the heat and of the medians.", "The grains' walls are taken to scatter every phonon. The values by axis within one grain have the bulk crystal's tunnelling.", "An element's sites are numbered in the order in which the structure lists them.", "Wavevectors q are in the reciprocal axes of the conventional cell.", "The remaining notes are on the crystal's structure and ground state.", "r²SCAN puts Cu's and Ag's filled d levels too high, so such a compound's gap is typically 0.6 to 1.1 eV too narrow, and can close."], "caution": "Some of these results are doubtful; see the notes after them.", "values": {"conductivity_W_per_m_K": 1.1, "conductivity_by_axis_W_per_m_K": {"a": 1.4, "b": 1.4, "c": 0.5}, "isotopically_pure_conductivity_W_per_m_K": 1.1, "conductivity_in_100_nm_grains_W_per_m_K": 0.96, "conductivity_by_axis_within_one_100_nm_grain_W_per_m_K": {"a": 1.2, "b": 1.2, "c": 0.41}, "frequency_below_which_heat_is_carried_in_100_nm_grains_cm-1": {"50%": 74, "90%": 181}, "percent_of_heat_by_the_lowest_three_branches_in_100_nm_grains": 22, "lattice_thermal_diffusivity_mm2_per_s": 0.63, "isochoric_heat_capacity_MJ_per_m3_K": 1.71, "heat_carriers": {"median_free_path_nm": 5.0, "median_speed_km_per_s": 1.7, "median_lifetime_ps": 3.0, "percent_of_heat_capacity_that_carries_half_the_heat": 3.9}, "heat_carriers_along_the_best_direction": {"median_speed_km_per_s": 1.4, "median_lifetime_ps": 2.8, "percent_of_heat_capacity_that_carries_half_the_heat": 2.7}, "heat_carriers_along_the_worst_direction": {"median_speed_km_per_s": 1.6, "median_lifetime_ps": 17, "percent_of_heat_capacity_that_carries_half_the_heat": 0.06}, "frequency_below_which_heat_is_carried_cm-1": {"50%": 69, "90%": 164}, "percent_of_heat_by_frequency_cm-1": {"0 to 25": 21, "25 to 50": 12, "50 to 75": 25, "75 to 100": 24, "100 to 125": 5, "125 to 150": 2, "150 to 175": 2, "175 to 200": 2, "200 to 225": 1, "225 to 250": 3, "over 250": 3}, "percent_of_heat_by_branch": {"1": 12, "2": 9, "3": 10, "4": 12, "5": 13, "6": 10, "7 to 24": 34}, "modes_that_carry_the_most_heat": [{"branch": 1, "at": "q = (1/17, 0, 0)", "equivalent_wavevectors": 4, "frequency_cm-1": 9, "speed_km_per_s": 1.8, "lifetime_ps": 130, "percent_of_heat": 5.1}, {"branch": 2, "at": "q = (1/17, 0, 0)", "equivalent_wavevectors": 4, "frequency_cm-1": 12, "speed_km_per_s": 2.4, "lifetime_ps": 42, "percent_of_heat": 2.8}, {"branch": 3, "at": "q = (0, 0, 1/5)", "equivalent_wavevectors": 2, "frequency_cm-1": 23, "speed_km_per_s": 4.2, "lifetime_ps": 20, "percent_of_heat": 2.4}, {"branch": 1, "at": "q = (1/17, 0, 1/5)", "equivalent_wavevectors": 8, "frequency_cm-1": 15, "speed_km_per_s": 1.8, "lifetime_ps": 32, "percent_of_heat": 2.2}, {"branch": 2, "at": "q = (1/17, 0, 1/5)", "equivalent_wavevectors": 8, "frequency_cm-1": 16, "speed_km_per_s": 1.9, "lifetime_ps": 17, "percent_of_heat": 1.3}, {"branch": 3, "at": "q = (1/17, 0, 0)", "equivalent_wavevectors": 4, "frequency_cm-1": 21, "speed_km_per_s": 3.7, "lifetime_ps": 6.7, "percent_of_heat": 1.1}, {"branch": 2, "at": "q = (2/17, 1/17, 0)", "equivalent_wavevectors": 8, "frequency_cm-1": 25, "speed_km_per_s": 2.2, "lifetime_ps": 10.0, "percent_of_heat": 0.8}, {"branch": 1, "at": "q = (1/17, 1/17, 0)", "equivalent_wavevectors": 4, "frequency_cm-1": 14, "speed_km_per_s": 2.0, "lifetime_ps": 20, "percent_of_heat": 0.8}], "heat_capacity_weighted_anharmonic_linewidth_percent_of_frequency": 7.2, "that_linewidth_without_four_phonon_scattering_percent": 4.6, "cubic_forces_at_classical_thermal_displacements_percent_of_harmonic": 26, "four_phonon_percent_of_heat_carrying_phonons_scattering": 35, "tunnelling_percent_of_conductivity": 17}, "structure": {"cell": {"a": 3.992, "c": 11.979}, "sites": [["Ag", "1a", 0, 0, 0], ["Ga", "1d", 0, 0, 0.5], ["Ga", "2f", 0.5, 0.5, 0.2637], ["As", "2g", 0, 0.5, 0.3815], ["Se", "2g", 0, 0.5, 0.855]], "relaxed_in": "r²SCAN", "starting_structure": "a calculated one, made by putting other elements into a structure from the Materials Project or the Crystallography Open Database and relaxing it with the learned potential PET-OMat"}, "ground_state": {"method": "r²SCAN", "program": "dft", "energy_above_hull_meV_per_atom": 16, "magnetic_order": "none"}, "notes_on_the_results": {"notes": ["The conductivity would be 57% higher without four-phonon scattering, and 1% lower in the relaxation-time approximation.", "Our own correction for the longest sound waves, which phono3py's mesh samples poorly, gives 6% of the conductivity.", "Tunnelling isn't calculated again for the mean values without four-phonon scattering, with one isotope of each element and in grains, but is held at 0.18 W/(m K).", "By the fitted force constants, the lowest optical mode at Γ is 32 cm⁻¹, moving the atoms mostly perpendicular to c, with 57% of its kinetic energy on Ag, 21% on Se and 14% on Ga (11% on Ga2); and the lowest mode of the waves that double the cell, at Z, is 22 cm⁻¹, moving the atoms mostly perpendicular to c, with 40% of its kinetic energy on Ag, 23% on Se, 21% on Ga (14% on Ga2) and 16% on As. Under 40 cm⁻¹ the fit can be off by tens of cm⁻¹, and can hide a weak instability.", "At 600 K its phonons are strongly damped. Heat then also shifts their frequencies, which is left out, and can change the value by a third or more.", "A separate calculation of its harmonic spectrum, by frozen waves, found no imaginary mode at its own wavevectors."]}, "run_times": {"this_property": ["Drawing of randomly displaced supercells: 1 s on 4 vCPUs (AMD EPYC).", "r²SCAN single point, 116 runs: from 22 s (24 atoms, 24 k-points) to 6.2 min (40 atoms, 48 k-points) on 4 vCPUs, summing to 2.5 h.", "r²SCAN single point, 28 runs: from 12 s (32 atoms, 18 k-points) to 51 s (40 atoms, 18 k-points) on 16 vCPUs, summing to 11 min.", "r²SCAN DFPT permittivity and Born charges with their ground state (8 atoms, 196 k-points, further k-points of its own for the field's response): 2.4 min on 4 vCPUs (AMD EPYC 9R45).", "phono3py and FourPhonon, phonon Boltzmann transport with three-phonon scattering and randomly sampled four-phonon processes, after a fit of force constants to given forces (8 atoms, 1,445 three-phonon q-points): 3.7 min on 16 vCPUs (Intel Xeon).", "Together these used 14 vCPU-hours."]}}